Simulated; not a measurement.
{"film": "amorphous In–Ga–Zn oxide (In:Ga:Zn = 1:3:2)", "defect": "an added H₂ molecule", "series": "H₂ molecules in amorphous In–Ga–Zn oxide (In:Ga:Zn = 1:3:2), from site to site", "method": "Plane-wave PAW DFT in our DFT code, at the one k-point (¼, ¼, ¼) and at the film's own fixed lattice. r²SCAN found the structures, with the middle of a smooth cutoff at 330 eV in the searches and then at 540 eV. HSE06, DD-PBE0 and HISS are single points at those structures, at 510 eV. DD-PBE0 has 1/ε∞ = 0.294 of exact exchange, by the film's calculated ε∞, and HISS is a double range-separated hybrid. An even number of electrons was relaxed without spin, and then tested for a lower magnetic state in r²SCAN, but in the hybrids only at saddles with a narrow gap. \"HSE06, relaxed\" is no single point, but has each structure converged again in HSE06. At each charge DFT relaxed starting structures about the site, and for a full shell that stayed there a learned potential proposed more. The lowest form at the site was taken, which needn't be the lowest in the cell. Where hops were searched, it then settled, step by step, into any lower minimum that it reaches with its electrons kept, either over less than 0.2 eV or, if that minimum is no hop away, by a way no higher than its lowest hop. Values are for the settled form unless they say otherwise. Only intact H₂ was searched, and a split pair may lie lower. Its turning is treated as a harmonic vibration, which is crude in a wide void. A formation energy has the Fermi level at the conduction edge, counts O from ½O₂ and H from ½H₂ at rest, and has Kumagai and Oba's correction for a charge's images. A level (q/q′) is the Fermi level at which those charges tie. Levels are counted from the same method's conduction edge in the perfect cell, with its atoms at rest, so a negative one is in the gap and a positive one in the band. That edge is at Γ, from a 2×2×2 mesh. Electrons that spread over more than a quarter of the atoms are the band's, and give no value. Atoms' shares and charges, lengths and harmonic wavenumbers are r²SCAN's. A free energy adds the ideal gas and three modes for each atom that comes or goes, and no other change in the film's vibrations or edges. To see whether the glass itself had relaxed, each full shell's form was undone, with any missing O put back in the best of up to 25 holes. A form one hop away wasn't, and may include such a gain. It's the end of one of the lowest few hops, and others may end lower. In, Ga and Zn count as bonded to O within 2.65, 2.35 and 2.5 Å, and to H within 2.45, 2.2 and 2.25. A bond to O is broken or made if it passes that by 0.15 Å on both sides. Coordinates are in Å from the O, the vacant site, the H or the middle of two H.", "film's_making": "The film is modelled by 8 cubic, periodic and stoichiometric cells of 168 atoms, with no surface and no hydrogen of their own. A learned potential cooled each from a melt, at 10 K/ps from 1,900 to 700 K, at no pressure. r²SCAN relaxed the cells to zero pressure, though a cube keeps a shear stress of about 1 GPa, and aged them: it put a vacancy (neutral, and +2) or a proton at each O, or a hydride beside each metal atom, relaxed, undid that and relaxed again, and kept any form that was over 0.04 eV lower with no O–O or metal–metal bond. A wider search can still find lower ones. A sputtered or ALD film isn't made so, and its structure may differ.", "known_errors": "At 34 sites r²SCAN's search was repeated with twice the effort and another seed. Of their 60 forms, 49 kept their energy within 0.05 eV. Seven came out lower, by up to 0.4 eV (about 30% of r²SCAN's gap), and four higher, by up to 0.75. Forms in five compositions were relaxed again in cells eight times as large, in r²SCAN at the lower cutoff and with no new search. Some bare vacancies then gave their electrons to the band, and fell by 0.4 to 1.5 eV (30% of r²SCAN's gap or more), so the small cell can hold forms that a film wouldn't. They were all three neutral ones whose filled level lay within 0.3 eV of the conduction edge, three of 13 from there to 0.7, and seven of nine at +1 within 0.6, but none of 13 deeper forms. With electrons kept at the defect, 39 levels moved by 0.05 eV (root mean square; 4% of that gap), and 81 formation energies by 0.06, but 20 others, in which more than five atoms move over 0.5 Å, by 0.18 (15%). At the same structures, 16 r²SCAN levels differed in VASP by 0.04 eV, and 40 formation energies by 0.07 (root mean squares; 3 and 5% of the gap). From each method's conduction edge, 29 levels lay on average 0.57 eV higher in r²SCAN than in the RPA with G₀W₀'s edge, and 0.40 higher in HSE06 (19 and 14% of G₀W₀'s gap). DD-PBE0's and HISS's differed from the RPA's by 2 and 5% of it (root mean squares), though their gaps are 17% wider.", "lab_check": "We found no measured energy of H₂ in such a film, so that is unchecked. In crystalline ZnO, r²SCAN's harmonic H–H stretch was 1.4% under the one that measured lines imply.", "cell": {"atoms": "In12 Ga36 Zn24 O96", "side_Å": 12.84, "film's_density_g/cm³": 5.48}, "site": "cell 8, site 149, an O that was chosen beside its cell's widest void", "cell's_gap_eV": {"r²SCAN": 1.59, "HSE06": 2.72, "DD-PBE0": 3.86, "HISS": 3.68, "HSE06, relaxed": 2.79}, "charges": [{"charge": "0", "starting_structures": "33, of which 2 went to another place or bonding", "hydrogen_is": "H₂", "hydrogen": [{"nearest_O_Å": 2.46, "other_H_Å": 0.743, "Bader_charge_e": 0.02}, {"nearest_O_Å": 2.369, "other_H_Å": 0.743, "Bader_charge_e": -0.04}], "from_the_chosen_site_Å": 2.38, "film's_change": {"furthest_move": "Zn by 0.33 Å", "bonds_made": "1 Zn–O"}, "atoms_within_3.5_Å_xyz": "H 0.31 -0.05 -0.19; H -0.31 0.05 0.19; Ga -1.63 1.12 -1.60; O 0.20 -1.10 2.36; O 2.50 0.53 0.77; O -2.48 0.99 0.05; O -0.81 -0.18 -2.59; O -0.36 2.42 -1.35; O 2.04 -1.45 -1.29; Ga 1.70 -0.04 2.35; Ga -0.79 -2.47 1.62; O -0.35 -3.06 -0.07; Zn 1.07 -0.72 -2.81; Zn -1.39 -0.20 3.01; Ga 1.44 -2.98 -0.46; O -2.39 -1.47 1.89", "H's_wavenumbers_cm⁻¹": [4365, 585, 488, 402, 303, 217], "formation_energy_eV": {"r²SCAN": 0.25, "HSE06": 0.36, "DD-PBE0": 0.34, "HISS": 0.31, "HSE06, relaxed": 0.36}, "a_lower_form_one_hop_away": {"hop": "from H₂ to one H on metal and a hydroxyl", "barrier_in_r²SCAN_eV": 0.98, "formation_energy_eV": {"r²SCAN": -0.11, "HSE06": -0.11, "DD-PBE0": -0.16, "HISS": -0.21, "HSE06, relaxed": -0.11}}, "to_add_for_a_free_energy_eV": {"for its H, against 0.05 bar of H₂": {"100 °C": 0.59, "250 °C": 0.79, "400 °C": 0.99}}}], "note_on_the_runs": "A run of rough relaxations has up to four, with the time of all and the steps of the longest.", "run_times": ["rough r²SCAN relaxations of a search, in our DFT code, 11 runs (168 to 170 atoms): 57 to 702 s each on 8 vCPUs (AMD EPYC, Intel Xeon).", "relaxations with a learned potential, and not DFT (170 atoms): 9 s on one shared H100.", "r²SCAN relaxation and single point, in our DFT code, 2 runs (168 to 170 atoms): 239 to 303 s each on 8 vCPUs (AMD EPYC).", "single points in HSE06, DD-PBE0, HISS, with the search for lower states, in our DFT code, 2 runs (168 to 170 atoms): 42 to 53 s each on one H200.", "HSE06 relaxation and single point, in our DFT code, 2 runs (168 to 170 atoms): 22 to 28 s each on one H200.", "r²SCAN force constants by finite differences, in our DFT code (170 atoms): 384 s on 8 vCPUs (AMD EPYC).", "the molecule H₂ in each method, in our DFT code (2 atoms): 68 s on one H200.", "single points in r²SCAN, HSE06, DD-PBE0, HISS, with the search for lower states, in our DFT code (168 atoms): 141 s on one H200.", "single points in HSE06, with the search for lower states, in our DFT code (168 atoms): 35 s on one H200."]}